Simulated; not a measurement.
{"material": "amorphous SiO₂/largely crystalline HfO₂ with an oxide layer of V, at 3.6×10¹⁴ cations/cm²", "family": "thinner and thicker dipole layers between amorphous silica and largely crystalline hafnia", "design": {"dopant": "V", "codopant": null, "share": 50, "cations": 4}, "added_cations_1e14_per_cm2": {"V": 3.63}, "method": "Learned potentials made this structure. NEP89 quenched the two films, and PET-MAD relaxed them, and then, with every mass set to 25 u, melted the middle of the stack at 5000 K, held it at 3200 K for 4.5 ps, cooled it to 1400 K in 9 ps and then to 100 K, and relaxed it. r²SCAN at 500 eV (PAW, Γ point, dipole correction) then relaxed it for up to 12 steps, towards 0.12 eV/Å. Atoms tagged 0 stayed where the potentials put them, and those tagged 2 moved as one body. The undoped stacks' and crystalline oxides' values were calculated beforehand in the DFT code, with the same PAW files. A threshold shift is the vacuum step of a blank, which is the same stack with a layer of HfO₂, less this stack's. The blank's layer has as many cations as this one. What HSE06 adds to the blank is taken from a blank with eight. No cell was tested for whether bonds still join the silica to the hafnia.", "check_against_measurements": "At this dose the method failed its check. With La, Al and Y, mean shifts from the blank were 0.165 V off, where predicting no shift gives 0.166, though the three came out in the measured order. From the stack with no layer, which wasn't the check's zero, they were 0.05 V off. The measured values were interpolated or scaled from other doses, and the other elements and quantities are unchecked at this one. No measured shift was compared for V.", "limits": "There is no silicon channel, gate metal or fixed charge, and the layer was put at the interface by hand. The potentials have no explicit long-range electrostatics. PET-MAD's energies favour large dipoles more than r²SCAN's do, so it probably exaggerates differences between layers. The slab's free faces can set its gap. The melt's height is fixed by an assumed volume for each oxide, which the added thickness mostly repeats.", "note": "This is one small glass. Its step scatters from glass to glass by 0.6 to 1.2 V, depending on the layer, so only the mean of many is a prediction. A state's shares are as the DFT code divides it among the atoms, and another division would give other shares.", "zero_of_the_shifts": "The blank only adds HfO₂ to HfO₂, which should shift nothing, yet its vacuum step lies 0.21 ± 0.05 V from that of the stack with no layer, for an unknown cause. So the zero of these shifts is unsure by about that much, and those from the blank were mostly more negative than the measured ones. This layer's mean shift is negative from the blank and positive from the stack with no layer, so the calculation doesn't show which way it moves a threshold.", "threshold_shift_of_all_cells_V": {"mean": -0.183, "standard_error": 0.064, "cells": 127, "mean_from_the_stack_with_no_layer": 0.032}, "r2SCAN": {"vacuum_step_hafnia_less_silica_eV": -2.666, "slab_gap_eV": 1.066, "highest_filled_state_shares": {"Si": 0.05, "O": 0.95, "Hf": 0.0, "V": 0.0}, "lowest_empty_state_shares": {"Si": 0.0, "O": 0.28, "Hf": 0.03, "V": 0.69}, "threshold_shift_V": 0.502, "largest_force_left_eV_per_angstrom": 0.044, "dopants": {"V": {"effective_coordination_number": 3.85, "oxygen_bond_angstrom": 1.728, "share_of_its_oxygens_on_Si": 0.35, "share_of_its_oxygens_on_Hf": 0.53}}, "Si_O_Si_bridges": 44, "oxygens_on_one_Si": 9, "O_O_bonds": 0}, "structure_from_the_learned_potentials": {"cell_angstrom": [10.5, 10.5, 28.0], "elements": "Si Si O O Si O Si O O O O O Si O O O Si O O O O Si O O Si O O O O O Si O O O O O O Si O O Si O O O Si O O O O O O Si O Si O O O Si O Si Si O Si Si Si Si Si O Si O Si O O O O Hf O Hf O O Hf O O Hf Hf Hf O Hf Hf O Hf O O O O O O O O Hf Hf O O O Hf Hf O Hf O O O O O Hf O O Hf Hf O O O Hf O O O O O Hf O O O Hf Hf O O O O Hf Hf Hf O O O O O V V V O O O O O O O O O V", "tags": "11101100101010010100111100111001100011101110011100100000011110100000011022212222111112112111122221212221221222112112221111211121112221221121212111111111111111", "positions_angstrom": [[2.635, 0.331, 14.174], [6.369, 5.426, 11.449], [10.343, 4.463, 9.676], [8.092, 8.083, 7.669], [0.195, 2.964, 9.006], [9.587, 7.764, 9.849], [3.524, 4.917, 7.694], [3.116, 3.634, 6.75], [9.387, 10.279, 10.728], [4.098, 6.416, 5.202], [5.639, 3.977, 11.28], [0.769, 2.7, 5.773], [10.34, 9.019, 10.578], [2.774, 8.664, 6.172], [2.64, 6.227, 7.335], [7.615, 0.983, 9.469], [5.498, 5.743, 5.835], [8.149, 3.149, 10.06], [1.29, 6.825, 5.247], [4.812, 10.078, 5.766], [1.352, 9.262, 9.878], [3.938, 6.539, 10.156], [1.863, 1.292, 13.089], [3.389, 2.562, 10.919], [6.309, 0.128, 5.961], [5.06, 5.32, 7.341], [7.852, 7.936, 13.587], [3.383, 7.165, 11.638], [3.478, 5.123, 9.383], [6.863, 2.955, 7.404], [2.055, 2.389, 6.73], [5.267, 2.196, 9.25], [5.353, 8.499, 12.817], [10.346, 6.828, 7.588], [1.585, 2.335, 8.288], [8.13, 5.674, 8.682], [10.453, 8.417, 12.185], [6.877, 1.56, 12.852], [6.994, 0.536, 14.103], [6.619, 6.899, 5.779], [8.785, 1.422, 10.507], [10.335, 1.875, 10.117], [3.735, 9.666, 10.912], [3.594, 10.123, 8.202], [2.75, 7.057, 5.942], [6.173, 5.993, 12.971], [3.527, 7.76, 9.173], [5.624, 1.414, 11.81], [6.418, 1.572, 5.201], [9.166, 7.465, 5.347], [8.277, 1.63, 12.095], [3.431, 10.082, 6.595], [10.021, 4.987, 5.836], [7.791, 7.989, 6.061], [2.642, 0.963, 6.231], [6.151, 4.342, 5.227], [6.517, 0.387, 7.546], [3.848, 8.668, 12.21], [3.013, 9.413, 13.44], [2.981, 9.259, 9.504], [5.024, 2.56, 10.791], [9.66, 3.036, 7.757], [8.678, 4.631, 9.892], [9.029, 7.041, 8.508], [10.364, 6.546, 5.977], [6.956, 3.012, 5.771], [6.589, 1.735, 8.431], [8.534, 3.008, 5.374], [9.867, 3.431, 6.182], [1.887, 0.402, 18.725], [6.25, 7.449, 13.685], [7.341, 9.453, 5.508], [6.041, 7.37, 22.792], [8.433, 9.118, 20.785], [3.233, 0.369, 22.74], [8.19, 0.209, 15.628], [5.712, 2.119, 20.981], [9.85, 0.365, 21.271], [6.04, 0.37, 22.793], [3.184, 9.12, 20.783], [0.05, 7.391, 17.038], [9.629, 0.383, 19.093], [3.508, 3.673, 13.389], [2.851, 2.242, 18.714], [0.439, 4.178, 17.611], [7.184, 9.118, 22.37], [1.136, 3.75, 12.048], [8.267, 2.01, 18.636], [4.599, 7.369, 21.266], [6.96, 9.669, 16.789], [2.944, 9.08, 18.708], [6.76, 1.991, 17.058], [7.012, 7.568, 18.496], [5.712, 5.618, 20.98], [3.183, 2.12, 20.783], [0.791, 0.366, 22.796], [3.183, 5.622, 20.784], [4.295, 0.296, 19.229], [8.481, 3.87, 22.745], [8.016, 5.691, 18.615], [1.936, 5.616, 22.371], [6.04, 3.87, 22.794], [0.461, 9.118, 20.983], [1.382, 5.873, 17.103], [7.186, 5.618, 22.371], [1.936, 2.117, 22.371], [9.293, 1.509, 16.752], [7.185, 2.118, 22.371], [0.791, 3.867, 22.799], [3.231, 3.869, 22.739], [5.784, 7.399, 15.229], [9.352, 5.519, 17.134], [8.433, 2.12, 20.786], [5.41, 7.285, 17.188], [1.711, 0.224, 15.483], [3.233, 7.369, 22.742], [9.848, 7.367, 21.271], [4.6, 3.87, 21.267], [1.413, 8.844, 17.354], [9.695, 3.7, 19.08], [1.277, 2.394, 17.278], [5.596, 3.689, 17.564], [0.461, 5.617, 20.984], [6.471, 5.504, 17.258], [1.905, 7.206, 19.145], [9.537, 7.451, 18.931], [0.46, 2.117, 20.986], [5.483, 0.386, 17.631], [7.2, 3.775, 18.872], [4.021, 1.247, 14.554], [0.792, 7.367, 22.796], [1.937, 9.116, 22.37], [9.848, 3.866, 21.272], [9.461, 9.347, 16.931], [8.482, 7.369, 22.745], [8.482, 0.368, 22.743], [7.02, 0.376, 19.029], [8.246, 9.223, 18.632], [4.6, 0.37, 21.268], [0.598, 0.327, 17.161], [5.711, 9.12, 20.98], [1.973, 4.237, 18.935], [8.433, 5.621, 20.786], [9.518, 9.95, 14.296], [6.326, 2.901, 13.724], [4.703, 2.877, 14.339], [2.873, 5.888, 18.783], [9.546, 8.377, 13.677], [4.22, 1.986, 17.315], [5.539, 6.396, 10.429], [4.81, 3.87, 15.642], [4.361, 9.149, 17.232], [4.327, 7.358, 19.155], [4.414, 3.771, 19.16], [10.241, 7.485, 14.972], [7.971, 5.416, 11.182], [3.888, 5.84, 17.372], [2.352, 2.801, 12.31]]}, "structure_after_r2SCAN": {"cell_angstrom": [10.5, 10.5, 28.0], "elements": "Si Si O O Si O Si O O O O O Si O O O Si O O O O Si O O Si O O O O O Si O O O O O O Si O O Si O O O Si O O O O O O Si O Si O O O Si O Si Si O Si Si Si Si Si O Si O Si O O O O Hf O Hf O O Hf O O Hf Hf Hf O Hf Hf O Hf O O O O O O O O Hf Hf O O O Hf Hf O Hf O O O O O Hf O O Hf Hf O O O Hf O O O O O Hf O O O Hf Hf O O O O Hf Hf Hf O O O O O V V V O O O O O O O O O V", "tags": "11101100101010010100111100111001100011101110011100100000011110100000011022212222111112112111122221212221221222112112221111211121112221221121212111111111111111", "positions_angstrom": [[2.717, 0.183, 14.04], [6.384, 5.331, 11.378], [10.362, 4.459, 9.67], [8.092, 8.083, 7.669], [0.206, 2.966, 8.99], [9.586, 7.755, 9.844], [3.524, 4.917, 7.694], [3.116, 3.634, 6.75], [9.445, 10.259, 10.708], [4.098, 6.416, 5.202], [5.641, 3.886, 11.265], [0.769, 2.7, 5.773], [10.393, 9.007, 10.501], [2.774, 8.664, 6.172], [2.64, 6.227, 7.335], [7.607, 0.96, 9.475], [5.498, 5.743, 5.835], [8.165, 3.124, 9.999], [1.29, 6.825, 5.247], [4.812, 10.078, 5.766], [1.391, 9.222, 9.799], [3.982, 6.485, 10.098], [1.894, 1.134, 12.989], [3.383, 2.508, 10.874], [6.309, 0.128, 5.961], [5.06, 5.32, 7.341], [7.978, 7.796, 13.367], [3.445, 7.079, 11.586], [3.465, 5.081, 9.371], [6.863, 2.955, 7.404], [2.055, 2.389, 6.73], [5.246, 2.158, 9.222], [5.458, 8.419, 12.705], [10.346, 6.828, 7.588], [1.585, 2.335, 8.288], [8.13, 5.674, 8.682], [10.607, 8.342, 12.074], [6.903, 1.466, 12.795], [7.086, 0.417, 14.021], [6.619, 6.899, 5.779], [8.808, 1.406, 10.468], [10.353, 1.871, 10.102], [3.773, 9.606, 10.876], [3.594, 10.123, 8.202], [2.75, 7.057, 5.942], [6.178, 5.884, 12.896], [3.602, 7.73, 9.138], [5.626, 1.329, 11.778], [6.418, 1.572, 5.201], [9.166, 7.465, 5.347], [8.299, 1.619, 12.053], [3.431, 10.082, 6.595], [10.021, 4.987, 5.836], [7.791, 7.989, 6.061], [2.642, 0.963, 6.231], [6.151, 4.342, 5.227], [6.517, 0.387, 7.546], [3.938, 8.568, 12.128], [3.104, 9.257, 13.371], [3.024, 9.216, 9.462], [5.021, 2.482, 10.764], [9.66, 3.036, 7.757], [8.699, 4.608, 9.852], [9.029, 7.041, 8.508], [10.364, 6.546, 5.977], [6.956, 3.012, 5.771], [6.589, 1.735, 8.431], [8.534, 3.008, 5.374], [9.867, 3.431, 6.182], [2.168, 0.166, 18.563], [6.371, 7.354, 13.53], [7.341, 9.453, 5.508], [6.332, 7.117, 22.584], [8.725, 8.866, 20.576], [3.525, 0.116, 22.531], [8.363, 0.065, 15.477], [6.004, 1.867, 20.772], [10.142, 0.113, 21.062], [6.332, 0.117, 22.584], [3.475, 8.868, 20.574], [0.267, 7.178, 16.8], [9.909, 0.132, 18.907], [3.46, 3.518, 13.349], [3.124, 2.011, 18.512], [0.715, 3.947, 17.409], [7.476, 8.866, 22.161], [1.084, 3.62, 12.023], [8.535, 1.769, 18.437], [4.89, 7.117, 21.057], [7.218, 9.411, 16.615], [3.202, 8.845, 18.512], [7.033, 1.728, 16.83], [7.28, 7.309, 18.316], [6.004, 5.366, 20.772], [3.474, 1.868, 20.574], [1.083, 0.113, 22.587], [3.474, 5.37, 20.575], [4.581, 0.046, 19.033], [8.773, 3.618, 22.536], [8.289, 5.44, 18.4], [2.228, 5.364, 22.162], [6.332, 3.618, 22.585], [0.753, 8.865, 20.774], [1.637, 5.69, 17.011], [7.477, 5.366, 22.162], [2.228, 1.864, 22.162], [9.545, 1.299, 16.605], [7.477, 1.866, 22.162], [1.082, 3.615, 22.59], [3.523, 3.616, 22.53], [6.008, 7.288, 15.092], [9.614, 5.29, 16.921], [8.724, 1.868, 20.577], [5.671, 7.052, 17.018], [1.825, 0.027, 15.353], [3.524, 7.117, 22.533], [10.14, 7.114, 21.062], [4.891, 3.618, 21.058], [1.642, 8.598, 17.202], [9.972, 3.479, 18.877], [1.547, 2.153, 17.12], [5.876, 3.424, 17.35], [0.752, 5.364, 20.775], [6.721, 5.253, 17.054], [2.18, 7.002, 19.033], [9.797, 7.206, 18.723], [0.752, 1.865, 20.777], [5.732, 0.122, 17.431], [7.474, 3.522, 18.659], [4.086, 1.104, 14.424], [1.084, 7.114, 22.587], [2.229, 8.863, 22.161], [10.14, 3.614, 21.063], [9.695, 9.122, 16.753], [8.774, 7.117, 22.536], [8.774, 0.115, 22.534], [7.295, 0.139, 18.828], [8.498, 8.966, 18.439], [4.892, 0.118, 21.059], [0.811, 0.088, 17.058], [6.003, 8.867, 20.771], [2.237, 3.997, 18.746], [8.724, 5.369, 20.577], [9.645, 9.79, 14.134], [6.354, 2.786, 13.691], [4.712, 2.752, 14.254], [3.098, 5.68, 18.579], [9.669, 8.222, 13.512], [4.492, 1.72, 17.117], [5.583, 6.302, 10.348], [4.812, 3.723, 15.576], [4.608, 8.914, 17.042], [4.598, 7.134, 18.963], [4.699, 3.523, 18.938], [10.394, 7.293, 14.765], [7.991, 5.342, 11.164], [4.109, 5.673, 17.177], [2.318, 2.675, 12.239]]}, "run_times": ["melt and quench of 2 cells with the learned potential PET-MAD, 64 runs (158 atoms): 4,164 to 5,514 s each on 4 vCPUs (AMD EPYC).", "r²SCAN relaxation, 128 runs (158 atoms): 107 to 878 s each on 16 vCPUs (AMD EPYC, Intel Xeon).", "HSE06 single point, 4 runs (158 atoms): 490 to 1,251 s each on 16 vCPUs (AMD EPYC, Intel Xeon)."]}